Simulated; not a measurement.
{"formula": "Na2Bi8Se13", "space_group": "C2/m", "property": "a calculation that gave no result", "of": {"calculation": "band gap's change with temperature"}, "method": {"name": "the non-adiabatic theory of Allen, Heine and Cardona, with r²SCAN's electrons and harmonic phonons from displaced atoms in a supercell", "program": "VASP 6.6.1, and our DFT code for the ground state and the response to a field"}, "notes": ["The remaining notes are on the crystal's structure and ground state.", "Without spin–orbit coupling, the gap in r²SCAN+rVV10 of a compound of Pb, Bi or Po can be far wider than the real one, as it is in PbTe and Bi₂Te₃.", "With spin–orbit coupling a gap in r²SCAN+rVV10 is usually too narrow, so it needn't be nearer the real one than the gap without."], "caution": "The crystal's structure or ground state is in some doubt; see the notes after the results.", "structure": {"cell": {"a": 26.84, "b": 4.143, "c": 11.879, "beta": 90.04}, "sites": [["Na", "4i", 0.4059, 0, 0.4421], ["Bi", "4i", 0.0717, 0, 0.2152], ["Bi", "4i", 0.1881, 0, 0.9513], ["Bi", "4i", 0.2833, 0, 0.632], ["Bi", "4i", 0.4405, 0, 0.1272], ["Se", "2a", 0, 0, 0], ["Se", "4i", 0.1131, 0, 0.7594], ["Se", "4i", 0.1358, 0, 0.3967], ["Se", "4i", 0.2507, 0, 0.1436], ["Se", "4i", 0.291, 0, 0.4047], ["Se", "4i", 0.3719, 0, 0.9275], ["Se", "4i", 0.4867, 0, 0.6846]], "relaxed_in": "r²SCAN+rVV10", "starting_structure": "a guess, made by putting other elements into another crystal's structure, and relaxing or resizing it with learned potentials"}, "ground_state": {"method": "r²SCAN+rVV10", "program": "our DFT code", "energy_above_hull_meV_per_atom": 18, "magnetic_order": "none"}, "notes_on_the_results": {"notes": ["It wasn't started, since by our estimate this cell's run could outlast the 20 hours that we give one.", "The remaining notes are on the crystal's structure and ground state.", "The ground state's band edges weren't searched for again with spin–orbit coupling, so its gap with that may be too wide."]}}